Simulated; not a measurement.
{"material": "amorphous SiO₂/largely crystalline HfO₂ with an oxide layer of 50% Dy and 50% Pr", "family": "dipole layers between amorphous silica and largely crystalline hafnia", "design": {"dopant": "Pr", "codopant": "Dy", "share": 50}, "added_cations_1e14_per_cm2": {"Dy": 3.63, "Pr": 3.63}, "method": "Learned potentials made this structure. NEP89 quenched the two films, and PET-MAD relaxed them, and then, with every mass set to 25 u, melted the middle of the stack at 5000 K, held it at 3200 K for 4.5 ps, cooled it to 1400 K in 9 ps and then to 100 K, and relaxed it. r²SCAN in our DFT code at 500 eV (PAW, Γ point, dipole correction) then relaxed it for up to 12 steps, towards 0.12 eV/Å. Atoms tagged 0 stayed where the potentials put them, and those tagged 2 moved as one body. The undoped stacks' and crystalline oxides' values were calculated beforehand in our DFT code, with the same PAW files. A threshold shift is the vacuum step of a blank, which is the same stack with a layer of HfO₂, less this stack's. The learned potential is poor for open 4f shells, so it melted Y in place of Dy, and only the DFT relaxation tells the two apart. There Dy is trivalent, with its 4f electrons held in the core, so their levels are left out of the gap. The learned potential is poor for open 4f shells, so it melted La in place of Pr, and only the DFT relaxation tells the two apart. There Pr is trivalent, with its 4f electrons held in the core, so their levels are left out of the gap.", "check_against_measurements": "This method missed its check: for six elements, differences between mean shifts were 0.32 V off, where 0.25 was allowed and predicting no change gives 0.44. That supports a large change's direction, and not its size. The other quantities are unchecked. Measured with Dy alone, in other stacks: about −0.25 V from a 1 nm cap, of which an unknown share reached the interface (Van Elshocht et al., Journal of Vacuum Science and Technology B 27, 209, 2009). No measured shift was compared for Pr.", "limits": "There is no silicon channel, gate metal or fixed charge, and the layer was put at the interface by hand. The potentials have no explicit long-range electrostatics. PET-MAD's energies favour large dipoles more than r²SCAN's do, so it probably exaggerates differences between layers. The slab's free faces can set its gap. The melt's height is fixed by an assumed volume for each oxide, which the added thickness mostly repeats.", "note": "This is one small glass. Its step scatters from glass to glass by 0.6 to 1.2 V, depending on the layer, so only the mean of many is a prediction. A state's shares are as our DFT code divides it among the atoms, and another division would give other shares.", "caution": "Some of these results are doubtful; see the notes after them.", "zero_of_the_shifts": "The blank only adds HfO₂ to HfO₂, which should shift nothing, yet its vacuum step lies 0.26 ± 0.05 V from that of the stack with no layer, for an unknown cause. So the zero of these shifts is unsure by about that much, and those from the blank were mostly more negative than the measured ones.", "threshold_shift_of_all_cells_V": {"mean": -0.549, "standard_error": 0.068, "cells": 128, "mean_from_the_stack_with_no_layer": -0.284}, "r2SCAN": {"vacuum_step_hafnia_less_silica_eV": -1.543, "slab_gap_eV": 4.16, "highest_filled_state_shares": {"Si": 0.02, "O": 0.95, "Hf": 0.01, "Dy": 0.02, "Pr": 0.0}, "lowest_empty_state_shares": {"Si": 0.0, "O": 0.44, "Hf": 0.54, "Dy": 0.01, "Pr": 0.01}, "threshold_shift_V": -0.389, "largest_force_left_eV_per_angstrom": 1.206, "dopants": {"Dy": {"effective_coordination_number": 5.17, "oxygen_bond_angstrom": 2.243, "share_of_its_oxygens_on_Si": 0.38, "share_of_its_oxygens_on_Hf": 0.62}, "Pr": {"effective_coordination_number": 5.06, "oxygen_bond_angstrom": 2.403, "share_of_its_oxygens_on_Si": 0.39, "share_of_its_oxygens_on_Hf": 0.61}}, "Si_O_Si_bridges": 43, "oxygens_on_one_Si": 11, "O_O_bonds": 0}, "structure_from_the_learned_potentials": {"cell_angstrom": [10.5, 10.5, 29.0], "elements": "Si O O O O Si Si O O O Si O Si O O Si Si O Si Si O O O O O O O Si O O Si O O O O O O O Si O Si Si O O Si O Si O O O O Si O O O O Si O O O Si O O Si O O Si O O Si Si Si O Hf Hf O O O O O O O O Hf O Hf O O O O O Hf O Hf O Hf O O O O O Hf Hf O O Hf Hf O O O O O Hf Hf O O O O Hf Hf O O O O Hf Hf O O O O Hf Hf O O Hf Hf O Hf Hf O O O Hf O O O Dy O Pr O O Pr Pr O Dy Dy Pr O Dy O O O O O", "tags": "00000101101101110010101010110010110000110110010101101101111000011010010022122212111111222121212112212111221211122211112212211211122222211221221111111111111111111111", "positions_angstrom": [[2.89, 8.423, 5.711], [7.888, 6.806, 6.059], [8.286, 2.009, 7.037], [9.665, 8.575, 5.563], [4.387, 8.602, 5.135], [2.225, 0.904, 11.403], [6.776, 9.222, 8.592], [4.388, 3.675, 9.576], [0.454, 4.115, 12.724], [8.072, 8.752, 7.728], [7.043, 10.154, 13.749], [8.73, 7.428, 10.299], [1.938, 3.24, 6.778], [7.028, 0.053, 9.414], [5.736, 4.749, 12.484], [9.035, 5.894, 9.844], [1.843, 8.073, 8.252], [3.144, 2.26, 6.298], [7.194, 5.279, 12.076], [1.388, 6.0, 6.253], [6.1, 1.963, 10.547], [4.971, 0.527, 5.546], [2.876, 9.946, 11.488], [1.742, 9.541, 5.353], [10.492, 5.639, 10.483], [8.966, 5.626, 8.247], [7.906, 4.986, 10.656], [8.718, 5.3, 14.82], [0.643, 9.047, 7.711], [0.4, 2.81, 6.474], [10.062, 1.568, 10.149], [2.182, 4.626, 6.015], [3.461, 7.472, 12.099], [0.303, 4.574, 18.281], [7.006, 9.18, 5.3], [5.868, 2.868, 5.99], [1.496, 6.551, 7.784], [10.315, 5.756, 5.955], [2.291, 8.4, 11.46], [6.322, 8.058, 9.645], [8.16, 8.385, 6.134], [7.129, 0.654, 10.99], [8.244, 5.023, 13.285], [10.125, 0.452, 6.083], [8.85, 5.644, 6.624], [2.796, 1.737, 10.134], [0.329, 9.528, 6.173], [2.046, 8.118, 9.842], [4.987, 1.571, 8.049], [8.65, 1.288, 10.867], [0.959, 8.323, 12.363], [9.874, 1.693, 7.055], [0.608, 0.773, 11.134], [7.428, 9.454, 11.58], [2.157, 7.042, 5.275], [6.847, 6.934, 12.05], [7.348, 8.012, 10.903], [10.377, 3.138, 10.316], [8.62, 9.849, 13.916], [5.635, 9.435, 7.465], [4.702, 1.822, 6.457], [6.578, 3.609, 8.351], [3.113, 8.473, 7.328], [0.619, 4.313, 11.155], [9.335, 6.788, 15.079], [1.97, 3.516, 8.363], [2.838, 3.302, 9.7], [10.328, 1.296, 8.54], [8.047, 4.34, 6.16], [5.57, 2.627, 9.176], [7.188, 3.207, 6.882], [5.518, 9.542, 5.852], [3.528, 2.209, 22.037], [0.027, 0.739, 23.43], [2.244, 9.162, 16.435], [7.023, 2.208, 22.041], [5.273, 4.696, 23.807], [5.278, 7.137, 23.858], [5.889, 5.666, 18.558], [5.279, 9.946, 23.803], [9.505, 0.68, 18.886], [1.759, 3.541, 20.194], [4.384, 5.242, 14.804], [4.745, 7.384, 18.684], [0.824, 10.269, 15.325], [7.001, 1.896, 16.583], [0.024, 4.736, 21.85], [0.022, 7.46, 22.045], [0.033, 9.988, 21.846], [1.03, 9.715, 17.869], [1.78, 9.943, 23.801], [7.145, 4.306, 19.592], [3.525, 4.737, 21.851], [3.556, 4.289, 19.589], [0.026, 2.211, 22.044], [3.185, 10.322, 19.752], [1.881, 8.748, 20.3], [3.526, 7.458, 22.047], [8.774, 4.696, 23.805], [6.635, 8.387, 18.201], [7.03, 7.456, 22.038], [0.275, 2.348, 19.242], [10.349, 5.627, 19.835], [8.429, 5.876, 19.544], [1.78, 1.884, 23.853], [3.528, 0.738, 23.428], [5.434, 4.932, 16.526], [8.772, 7.14, 23.865], [1.665, 7.496, 15.597], [3.681, 10.476, 15.895], [6.581, 0.481, 15.165], [3.532, 9.982, 21.846], [7.026, 5.99, 23.434], [8.774, 3.326, 22.332], [3.624, 9.034, 18.092], [5.31, 2.884, 15.789], [8.956, 9.209, 16.801], [7.339, 5.33, 15.764], [7.025, 0.741, 23.432], [8.775, 8.576, 22.329], [5.204, 8.987, 20.174], [1.773, 4.692, 23.806], [8.78, 9.949, 23.798], [5.323, 3.559, 20.233], [10.018, 0.343, 16.835], [1.775, 8.574, 22.329], [8.881, 1.766, 16.024], [1.382, 0.777, 19.979], [6.987, 3.502, 17.79], [5.274, 1.889, 23.86], [5.275, 3.328, 22.332], [5.279, 8.574, 22.331], [1.77, 7.135, 23.859], [7.026, 9.986, 21.849], [0.021, 5.988, 23.435], [6.997, 9.806, 19.556], [8.978, 3.35, 20.131], [1.776, 3.326, 22.33], [3.523, 5.988, 23.437], [8.671, 8.892, 20.169], [8.774, 1.889, 23.859], [7.027, 4.734, 21.85], [0.115, 9.47, 19.675], [4.852, 7.118, 16.655], [9.908, 4.292, 15.272], [3.307, 6.211, 19.403], [4.955, 6.929, 13.403], [6.565, 0.516, 17.976], [0.384, 2.359, 14.035], [2.468, 1.758, 12.766], [3.752, 1.447, 18.831], [4.28, 3.171, 13.539], [1.48, 5.167, 16.204], [0.015, 7.381, 18.958], [10.318, 8.548, 14.129], [5.578, 9.399, 16.311], [8.534, 7.157, 17.448], [6.046, 8.82, 14.124], [3.22, 2.022, 16.812], [6.6, 0.822, 12.639], [2.229, 4.253, 10.859], [0.949, 1.984, 17.414], [3.619, 4.189, 17.546], [2.278, 3.227, 15.106]]}, "structure_after_r2SCAN": {"cell_angstrom": [10.5, 10.5, 29.0], "elements": "Si O O O O Si Si O O O Si O Si O O Si Si O Si Si O O O O O O O Si O O Si O O O O O O O Si O Si Si O O Si O Si O O O O Si O O O O Si O O O Si O O Si O O Si O O Si Si Si O Hf Hf O O O O O O O O Hf O Hf O O O O O Hf O Hf O Hf O O O O O Hf Hf O O Hf Hf O O O O O Hf Hf O O O O Hf Hf O O O O Hf Hf O O O O Hf Hf O O Hf Hf O Hf Hf O O O Hf O O O Dy O Pr O O Pr Pr O Dy Dy Pr O Dy O O O O O", "tags": "00000101101101110010101010110010110000110110010101101101111000011010010022122212111111222121212112212111221211122211112212211211122222211221221111111111111111111111", "positions_angstrom": [[2.89, 8.423, 5.711], [7.888, 6.806, 6.059], [8.286, 2.009, 7.037], [9.665, 8.575, 5.563], [4.387, 8.602, 5.135], [2.133, 0.737, 11.324], [6.776, 9.222, 8.592], [4.336, 3.726, 9.491], [0.52, 4.413, 12.781], [8.072, 8.752, 7.728], [7.042, 9.912, 13.418], [8.777, 7.24, 10.393], [1.938, 3.24, 6.778], [7.039, -0.012, 9.515], [5.574, 4.518, 12.253], [9.011, 5.75, 9.825], [1.843, 8.073, 8.252], [3.144, 2.26, 6.298], [7.028, 5.019, 11.863], [1.388, 6.0, 6.253], [6.133, 2.132, 10.467], [4.971, 0.527, 5.546], [3.034, 9.912, 11.473], [1.742, 9.541, 5.353], [10.495, 5.37, 10.294], [8.966, 5.626, 8.247], [7.853, 4.796, 10.485], [8.403, 5.242, 14.48], [0.643, 9.047, 7.711], [0.4, 2.81, 6.474], [10.139, 1.46, 10.146], [2.182, 4.626, 6.015], [3.519, 7.385, 12.007], [0.001, 4.474, 17.756], [7.006, 9.18, 5.3], [5.868, 2.868, 5.99], [1.496, 6.551, 7.784], [10.315, 5.756, 5.955], [2.41, 8.369, 11.389], [6.419, 8.09, 9.718], [8.16, 8.385, 6.134], [7.127, 0.897, 10.845], [8.103, 4.621, 13.017], [10.125, 0.452, 6.083], [8.85, 5.644, 6.624], [2.821, 1.745, 10.209], [0.329, 9.528, 6.173], [2.171, 8.119, 9.79], [4.987, 1.571, 8.049], [8.686, 1.312, 10.839], [1.01, 8.286, 12.137], [9.874, 1.693, 7.055], [0.646, 0.33, 10.749], [7.728, 9.098, 11.929], [2.157, 7.042, 5.275], [6.763, 6.662, 11.942], [7.404, 7.851, 10.992], [10.578, 2.867, 10.786], [8.546, 9.904, 14.065], [5.635, 9.435, 7.465], [4.702, 1.822, 6.457], [6.578, 3.609, 8.351], [3.113, 8.473, 7.328], [0.691, 4.303, 11.244], [8.938, 6.768, 14.587], [1.97, 3.516, 8.363], [2.82, 3.278, 9.697], [10.328, 1.296, 8.54], [8.047, 4.34, 6.16], [5.514, 2.698, 9.112], [7.188, 3.207, 6.882], [5.518, 9.542, 5.852], [3.136, 2.152, 21.443], [-0.365, 0.682, 22.836], [1.936, 9.131, 15.878], [6.631, 2.152, 21.447], [4.88, 4.639, 23.212], [4.886, 7.08, 23.263], [5.528, 5.638, 18.05], [4.887, 9.889, 23.209], [9.123, 0.714, 18.321], [1.389, 3.478, 19.631], [3.918, 5.135, 14.447], [4.365, 7.343, 18.114], [0.559, 10.2, 14.8], [6.655, 1.819, 16.044], [-0.368, 4.68, 21.255], [-0.37, 7.403, 21.45], [-0.359, 9.931, 21.251], [0.83, 9.782, 17.342], [1.388, 9.886, 23.206], [6.778, 4.254, 19.049], [3.133, 4.68, 21.257], [3.165, 4.242, 19.073], [-0.367, 2.154, 21.449], [2.699, 10.263, 19.159], [1.43, 8.686, 19.706], [3.134, 7.401, 21.453], [8.381, 4.639, 23.211], [6.274, 8.311, 17.624], [6.638, 7.399, 21.444], [-0.115, 2.301, 18.622], [10.015, 5.562, 19.262], [8.087, 5.802, 18.952], [1.388, 1.828, 23.259], [3.136, 0.682, 22.834], [5.089, 4.78, 16.13], [8.38, 7.084, 23.27], [1.254, 7.457, 15.123], [3.386, 10.441, 15.318], [6.34, 0.374, 14.713], [3.14, 9.926, 21.252], [6.634, 5.933, 22.84], [8.382, 3.269, 21.738], [3.308, 8.989, 17.502], [4.95, 2.783, 15.294], [8.782, 9.172, 16.868], [6.922, 5.356, 15.233], [6.633, 0.684, 22.838], [8.383, 8.519, 21.735], [4.863, 8.846, 19.601], [1.381, 4.636, 23.211], [8.388, 9.892, 23.203], [4.94, 3.502, 19.656], [9.654, 0.272, 16.203], [1.383, 8.517, 21.735], [8.553, 1.818, 15.528], [0.966, 0.755, 19.424], [6.588, 3.491, 17.23], [4.881, 1.832, 23.265], [4.883, 3.271, 21.738], [4.887, 8.517, 21.736], [1.377, 7.078, 23.265], [6.634, 9.929, 21.254], [-0.371, 5.932, 22.841], [6.648, 9.722, 18.983], [8.571, 3.289, 19.556], [1.384, 3.27, 21.735], [3.131, 5.931, 22.842], [8.286, 8.778, 19.618], [8.382, 1.832, 23.265], [6.635, 4.677, 21.256], [-0.332, 9.407, 18.968], [4.525, 7.054, 16.058], [9.584, 4.35, 15.108], [2.905, 6.156, 18.772], [4.934, 6.756, 13.362], [6.185, 0.47, 17.457], [-0.023, 2.465, 13.828], [2.028, 1.6, 12.662], [3.374, 1.376, 18.314], [3.77, 3.219, 13.151], [1.265, 5.177, 15.749], [-0.314, 7.264, 18.332], [10.111, 8.399, 13.662], [5.229, 9.387, 15.84], [8.164, 7.084, 16.962], [6.02, 8.642, 13.887], [2.855, 1.91, 16.299], [6.58, 0.622, 12.329], [2.298, 4.216, 10.924], [0.538, 1.877, 16.788], [3.283, 4.085, 17.044], [1.926, 3.193, 14.76]]}, "notes_on_the_results": {"known_limit": "Where our DFT code holds a lanthanide's 4f shell in the core, it uses pslibrary's PAW files with an added f projector. That projector was set by agreement with VASP, so a repeat in VASP isn't wholly independent. "}, "run_times": ["melt and quench of 2 cells with the learned potential PET-MAD, 64 runs (164 atoms): 3,172 to 6,674 s each on 4 vCPUs (AMD EPYC, Intel Xeon).", "r²SCAN relaxation in our DFT code, 128 runs (164 atoms): 151 to 1,107 s each on 16 vCPUs (AMD EPYC, Intel Xeon).", "HSE06 single point in our DFT code, 4 runs (164 atoms): 592 to 872 s each on 16 vCPUs (AMD EPYC, Intel Xeon)."]}